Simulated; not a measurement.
{"series": "Scattering at the faces of Nb3Al (A15), flat and bare", "what_changes": "the face", "about": "These values are gathered from the members' own records, and the series may have further members that aren't given here. A pair of members is compared in the methods that have both. The methods disagree on it if two put it in opposite orders, each by more than any stated margin, and it's otherwise too close to tell if one is within that margin. Signs are counted likewise. A percentage is null where the mean size is within the margin. Agreement between methods doesn't show that they're right.", "quantities": [{"quantity": "drift_lost", "methods_and_checks": ["Plane-wave PAW DFT in the DFT code gave the probabilities with which the face reflects each Bloch state at the Fermi level of a half-infinite crystal into each other one. Boltzmann's equation then gave what that costs a current along the face, with the crystal's own band velocities and one mean free path for all states. Nothing is fitted. Each face is flat, and was relaxed in r²SCAN in its smallest repeat. All methods share those structures. Faces and their endings were chosen by their geometry, and not by their energies. drift_lost is 0 for a face that keeps every electron's velocity along it, and 1 for a diffuse one, and it passes 1 where electrons are turned back. One minus it is the specularity that gives a thick film the same resistivity under Fuchs' boundary condition on this crystal's own Fermi surface. That isn't the one that the free-electron formula would fit, nor the share that keeps its wavevector. The added resistivity times the thickness is for one such face on a film that is much thicker than the mean free path, and doesn't depend on that path. Both are means over the current's directions in the face, unless one is named. A point defect's cross-section is the rise in drift_lost over the flat bare face's, times the area for each defect. The atoms are frozen. Left out are roughness on scales beyond the cell, any conduction by surface states or by a covering layer itself, collisions while an electron lingers at the face, and a thin film's own quantised bands. This method missed its lab check. The main method differed from 14 measured rises in resistivity of thin single-crystal films, of 6 elemental metals, by a factor of 1.8 on average (all too low), with a guessed roughness or cover and the other face diffuse. In the one magnet it was over fourfold too low. It differed from 12 measured effects of covering or roughening a face by a factor of 2.0 on average, and on differences between one metal's covers did hardly better than predicting none. Nearly all of those measurements are from one laboratory. No compound has a firm check. Earlier calculations of scattering at faces missed too. For adsorbates in eight small cells, a cutoff of 570 eV, a thicker slab and a denser self-consistent mesh each moved drift_lost by at most 1.5%, four times the summed k-points by at most 3% (but one bare face's by 7%), and a deeper and finer relaxation by at most 6%. Cells 1.5 times as wide moved it by at most 3% for four rough faces and by +13% for an oxidised one, and raised four lone adsorbates' cross-sections by 0 to 23%. A smearing of 0.2 eV can itself change a face's reflections. Quantum wave packets, in tight-binding models fitted to DFT, were run on wide unrelaxed films 4 to 10 nm thick, with a lifetime of 15 fs. Their rise over the bulk's resistivity was the following multiple of this model's for the same finite film: 1.07 to 1.4 for rough Cu(111) and Cu(100), 1.4 to 1.6 for rough Rh(111), 1.6 to 2.4 for rough Mo(100), 0.8 to 0.9 for flat Cu(111), 1.2 to 1.3 for flat Rh(111), and 1.6 to 1.9 for flat Mo(100). On flat Cu(100) they gave a rise of 2 to 4%, where this model gives under 0.5%."], "members": [{"member": "Nb3Al(100), ending in Al and Nb", "r²SCAN": 0.391, "PBEsol": 0.389, "LAK": 0.42}, {"member": "Nb3Al(110), ending in Nb that lies 0.92 Å above the next layer, of Al", "r²SCAN": 0.566, "PBEsol": 0.566, "LAK": 0.575}], "agreement": {"margin": 0.02, "all methods": {"on_each_member's_sign": {"agree": 2, "disagree": 0}, "on_each_pair's_order": {"agree": 1, "disagree": 0}}, "PBEsol against r²SCAN": {"on_each_member's_sign": {"agree": 2, "disagree": 0}, "on_each_pair's_order": {"agree": 1, "disagree": 0}, "mean_difference": -0.001, "mean_absolute_difference_as_percent_of_the_mean_size": 0.2, "mean_absolute_difference_in_changes_between_members_as_percent_of_their_mean_size": 1.1}, "LAK against r²SCAN": {"on_each_member's_sign": {"agree": 2, "disagree": 0}, "on_each_pair's_order": {"agree": 1, "disagree": 0}, "mean_difference": 0.019, "mean_absolute_difference_as_percent_of_the_mean_size": 4.0, "mean_absolute_difference_in_changes_between_members_as_percent_of_their_mean_size": 11.4}}}, {"quantity": "one face's added resistivity times the film's thickness, in µΩ cm nm", "methods_and_checks": ["Plane-wave PAW DFT in the DFT code gave the probabilities with which the face reflects each Bloch state at the Fermi level of a half-infinite crystal into each other one. Boltzmann's equation then gave what that costs a current along the face, with the crystal's own band velocities and one mean free path for all states. Nothing is fitted. Each face is flat, and was relaxed in r²SCAN in its smallest repeat. All methods share those structures. Faces and their endings were chosen by their geometry, and not by their energies. drift_lost is 0 for a face that keeps every electron's velocity along it, and 1 for a diffuse one, and it passes 1 where electrons are turned back. One minus it is the specularity that gives a thick film the same resistivity under Fuchs' boundary condition on this crystal's own Fermi surface. That isn't the one that the free-electron formula would fit, nor the share that keeps its wavevector. The added resistivity times the thickness is for one such face on a film that is much thicker than the mean free path, and doesn't depend on that path. Both are means over the current's directions in the face, unless one is named. A point defect's cross-section is the rise in drift_lost over the flat bare face's, times the area for each defect. The atoms are frozen. Left out are roughness on scales beyond the cell, any conduction by surface states or by a covering layer itself, collisions while an electron lingers at the face, and a thin film's own quantised bands. This method missed its lab check. The main method differed from 14 measured rises in resistivity of thin single-crystal films, of 6 elemental metals, by a factor of 1.8 on average (all too low), with a guessed roughness or cover and the other face diffuse. In the one magnet it was over fourfold too low. It differed from 12 measured effects of covering or roughening a face by a factor of 2.0 on average, and on differences between one metal's covers did hardly better than predicting none. Nearly all of those measurements are from one laboratory. No compound has a firm check. Earlier calculations of scattering at faces missed too. For adsorbates in eight small cells, a cutoff of 570 eV, a thicker slab and a denser self-consistent mesh each moved drift_lost by at most 1.5%, four times the summed k-points by at most 3% (but one bare face's by 7%), and a deeper and finer relaxation by at most 6%. Cells 1.5 times as wide moved it by at most 3% for four rough faces and by +13% for an oxidised one, and raised four lone adsorbates' cross-sections by 0 to 23%. A smearing of 0.2 eV can itself change a face's reflections. Quantum wave packets, in tight-binding models fitted to DFT, were run on wide unrelaxed films 4 to 10 nm thick, with a lifetime of 15 fs. Their rise over the bulk's resistivity was the following multiple of this model's for the same finite film: 1.07 to 1.4 for rough Cu(111) and Cu(100), 1.4 to 1.6 for rough Rh(111), 1.6 to 2.4 for rough Mo(100), 0.8 to 0.9 for flat Cu(111), 1.2 to 1.3 for flat Rh(111), and 1.6 to 1.9 for flat Mo(100). On flat Cu(100) they gave a rise of 2 to 4%, where this model gives under 0.5%."], "members": [{"member": "Nb3Al(100), ending in Al and Nb", "r²SCAN": 4.61, "PBEsol": 4.8, "LAK": 4.7}, {"member": "Nb3Al(110), ending in Nb that lies 0.92 Å above the next layer, of Al", "r²SCAN": 8.24, "PBEsol": 8.28, "LAK": 8.19}], "agreement": {"margin": 0.3, "all methods": {"on_each_member's_sign": {"agree": 2, "disagree": 0}, "on_each_pair's_order": {"agree": 1, "disagree": 0}}, "PBEsol against r²SCAN": {"on_each_member's_sign": {"agree": 2, "disagree": 0}, "on_each_pair's_order": {"agree": 1, "disagree": 0}, "mean_difference": 0.115, "mean_absolute_difference_as_percent_of_the_mean_size": 1.8, "mean_absolute_difference_in_changes_between_members_as_percent_of_their_mean_size": 4.1}, "LAK against r²SCAN": {"on_each_member's_sign": {"agree": 2, "disagree": 0}, "on_each_pair's_order": {"agree": 1, "disagree": 0}, "mean_difference": 0.02, "mean_absolute_difference_as_percent_of_the_mean_size": 1.1, "mean_absolute_difference_in_changes_between_members_as_percent_of_their_mean_size": 3.9}}}]}